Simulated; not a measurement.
{"formula": "Ge4SeS3", "space_group": "P-1", "property": "a dopant's or impurity's charge states, levels and formation energy", "of": {"defect": "As on Se's site"}, "series": ["Guests on Se's site in Ge4SeS3 (P-1)", "As on Se's site in different crystals"], "results": {"r²SCAN+rVV10": {"method": {"name": "r²SCAN+rVV10 supercell at one k-point, searched from several starting structures in PBEsol, corrected for its size, and set against HSE06's band edges, with the energies of the states that are stable or nearly so from a larger supercell of 144 atoms at four k-points", "program": "VASP 6.6.1 for the supercells and the alignment of the band edges, and our DFT code for the host's permittivities, gap in HSE06 and competing phases, with our own scripts for the search, the relaxations and the size correction", "known_error": "As it's run here, 23 levels of single acceptors were 0.20 eV from measured ones on average, or 48% of their mean depth, and mostly too deep. It gave no value for 1 more, which may be the harder ones. The tests of the method as it's run here weren't blind: the calculation, and our rules for which values count, were refined after results on those cases had been seen, though nothing was fitted to them. With earlier builds and no larger supercell, a blind test missed our pass mark on 15 acceptors, whose depths were 0.20 eV from measured ones on average (75% of the mean depth), and mostly too large. Formation energies were checked only for 8 interstitial 3d metals in Si, and were 0.43 eV (16%) from measured ones on average, and mostly too low.", "formation_energies": "They are VASP's, all raised by 0.02 eV, which is our DFT code's difference from it on single points at a charge of −1, each with its own elements. That is because VASP's PAW files here are lighter."}, "values": {"host_band_gap_in_HSE06_eV": 1.62, "stable_charges": [0, -1], "transition_levels": [{"charges": "0/-1", "above_valence_band_eV": 0.14, "below_conduction_band_eV": 1.47}], "formation_energy_with_fermi_level_at_valence_band_top_eV": {"+1": 1.28, "0": 1.24, "-1": 1.38}, "formation_energy_with_fermi_level_in_mid_gap_eV": 0.57, "growth_for_these_energies": {"favours_the_defect": "most", "chemical_potentials_from_elements_at_0_K_eV": {"As": -0.16, "Se": -0.48}, "in_equilibrium_with": ["the phases into which the crystal would decompose, in its place", "elemental Ge", "solid GeSe from Alexandria", "solid GeAsS (structure by analogy)", "solid GeS₂ from the Materials Project"]}, "unpaired_electrons": {"0": 1, "-1": 0}}, "bader_charges": {"method": "Bader's partition of r²SCAN+rVV10's density in our DFT code, on VASP's structures and spins, in units of e. They are usually much smaller than formal charges.", "by_the_cell's_charge": {"0": {"guest": -0.5, "atom_that_it_replaces": -0.68, "nearest_neighbours": [{"element": "Ge", "count": 3, "mean_charge": 0.69, "in_the_perfect_crystal": 0.8}]}, "−1": {"guest": -0.62, "atom_that_it_replaces": -0.68, "nearest_neighbours": [{"element": "Ge", "count": 3, "mean_charge": 0.66, "in_the_perfect_crystal": 0.8}]}}}, "second_code": {"method": "Our DFT code repeated the stable states in r²SCAN+rVV10 as single points on VASP's structures and spins, with its own PAW files and its own energies of the elements. It then searched each for a lower electronic state, with the spin free and the atoms held. The structures, the band edges, any change in a larger supercell and any hydrogen-like estimate are taken from the first calculation, so those aren't checked.", "levels_above_valence_band": {"(0/−1)": {"VASP_eV": 0.14, "dft_eV": 0.15, "difference_as_percent_of_the_gap": 0.6}}, "formation_energy_from_the_elements_in_mid_gap": {"VASP_eV": 0.88, "dft_eV": 0.89, "difference_as_percent": 1.9}, "search_by_charge": {"0": "It found no state more than 0.05 eV lower.", "−1": "It found no state more than 0.05 eV lower."}}}, "HSE06": {"method": {"name": "HSE06 supercell at one k-point, with the atoms relaxed from where r²SCAN+rVV10 left them after a search in PBEsol, and corrected for its size, with r²SCAN+rVV10's changes of energy in a larger supercell of 144 atoms at four k-points", "program": "Our DFT code, after the semilocal runs in VASP 6.6.1, with our own scripts for the search, the relaxations and the size correction", "known_error": "As it's run here, 22 levels of single acceptors were 0.12 eV from measured ones on average, or 29% of their mean depth. It gave no value for 2 more, which may be the harder ones. The tests of the method as it's run here weren't blind: the calculation, and our rules for which values count, were refined after results on those cases had been seen, though nothing was fitted to them."}, "values": {"host_band_gap_eV": 1.64, "stable_charges": [0, -1], "transition_levels": [{"charges": "0/-1", "above_valence_band_eV": 0.3, "below_conduction_band_eV": 1.33}], "capture_of_a_carrier": {"charge_before": 0, "captures": "electron", "zero_phonon_line_eV": 1.33, "relaxation_energy_eV": 0.26, "mean_phonon_energy_meV": 20, "huang_rhys_factor": 12.9, "classical_barrier_to_nonradiative_capture_eV": 1.1, "emission_peak_if_radiative_eV": 1.07, "emission_width_at_300_K_eV": 0.28}}, "second_code": {"method": "For a random sample, VASP repeated this study in HSE06 with its own PAW files, from the same structures of r²SCAN's, which it relaxed. It shares the host's gap, the step from the supercell's k-point to the valence-band top, the permittivity and r²SCAN's changes in a larger supercell. It tried only the spins that r²SCAN had, and made no search for a lower state.", "levels_above_valence_band": {"(0/−1)": {"dft_eV": 0.3, "VASP_eV": 0.31, "difference_as_percent_of_the_gap": 0.2}}, "formation_energy_from_the_elements_in_mid_gap": {"dft_eV": 0.93, "VASP_eV": 0.91, "difference_as_percent": -1.4}}}, "DD-RSH-CAM": {"method": {"name": "DD-RSH-CAM supercell at one k-point, with the atoms relaxed from where r²SCAN+rVV10 left them after a search in PBEsol, and corrected for its size, with r²SCAN+rVV10's changes of energy in a larger supercell of 144 atoms at four k-points", "program": "Our DFT code, after the semilocal runs in VASP 6.6.1, with our own scripts for the search, the relaxations and the size correction", "known_error": "As it's run here, 20 levels of single acceptors were 0.53 eV from measured ones on average, or 122% of their mean depth, and mostly too deep. We count that as a miss. It gave no value for 4 more, which may be the harder ones. The tests of the method as it's run here weren't blind: the calculation, and our rules for which values count, were refined after results on those cases had been seen, though nothing was fitted to them."}, "values": {"host_band_gap_eV": 1.57, "stable_charges": [0, -1], "transition_levels": [{"charges": "0/-1", "above_valence_band_eV": 0.33, "below_conduction_band_eV": 1.24, "doubt": "Its hole may be widely spread, which in so small a cell makes it too deep"}]}, "second_code": {"method": "For a random sample, VASP repeated this study in DD-RSH-CAM with its own PAW files, from the same structures of r²SCAN's, which it relaxed. It shares the host's gap, the step from the supercell's k-point to the valence-band top, the permittivity and r²SCAN's changes in a larger supercell. It tried only the spins that r²SCAN had, and made no search for a lower state.", "levels_above_valence_band": {"(0/−1)": {"dft_eV": 0.33, "VASP_eV": 0.35, "difference_as_percent_of_the_gap": 1.1}}}}}, "agreement": "The functionals r²SCAN+rVV10, HSE06 and DD-RSH-CAM agree that this defect can turn negative (an acceptor level), and that it is stable at a charge of 0 and −1. A level counts here however deep it is, and needn't dope the crystal. The one level that can be compared is (0/−1): r²SCAN+rVV10, HSE06 and DD-RSH-CAM put it 9%, 18% and 21% of the way up their gaps, and differ by 12% of the gap. These results aren't independent: the hybrids start from r²SCAN+rVV10's structures and spins, or from each other's, and try no other charge, and r²SCAN+rVV10 takes HSE06's band edges.", "formation_energy_from_the_elements_in_mid_gap": {"about": "The guest comes from its element at 0 K, and any atom that it replaces returns to its own, so no compound limits their chemical potentials. The Fermi level is in the middle of HSE06's gap, and each method has its own lowest charge there. The elements have r²SCAN's structures and magnetic orders in each method, but for weak moments and moves worth under 0.05 eV, and any change that r²SCAN found in a larger supercell is added in each. Unless it's noted otherwise, the r²SCAN and rev-vdW-DF2 values are VASP's, shifted by our DFT code's difference from it on single points in r²SCAN. The HSE06 value comes from the same code and supercells as its levels, with no dispersion forces. The rev-vdW-DF2 value comes from single points in VASP on r²SCAN's structures and spins, at each charge within 0.5 eV of the lowest in r²SCAN. HSE06's and rev-vdW-DF2's formation energies haven't been checked against measurements.", "r²SCAN+rVV10": {"program": "VASP, shifted towards our DFT code", "charge": -1, "energy_eV": 0.89}, "HSE06": {"program": "our DFT code", "charge": -1, "energy_eV": 0.93, "by_charge_with_fermi_level_at_valence_band_top_eV": {"0": 1.44, "−1": 1.75}}, "rev-vdW-DF2": {"program": "VASP, shifted towards our DFT code", "charge": -1, "energy_eV": 0.87}, "agreement": {"on_the_sign": "they agree", "spread_eV": 0.06, "spread_as_percent_of_the_mean_size": 7}}, "explaining_quantities": {"about": "These are for the first supercell, and the charges that came out stable, except those whose energy is only an estimate. Each functional relaxes from the last one's structure, and stops once it's predicted to gain under 8 meV more (16 in r²SCAN, after its first step), so distances may be a few hundredths of an Å off its own minimum, or still the last one's. One k-point can split bonds that should be equal, by as much as 6% for a soft centre in a narrow gap, and so a splitting of that size doesn't show a real distortion. A guest's move off its site may be false too. Orbitals are Kohn–Sham ones at the supercell's one k-point, which misses the band edges, and count from that functional's own valence-band top with no correction for the cell's charge, so they aren't transition levels. The nearest atoms needn't all be bonded.", "host_band_edges_on_r²SCAN+rVV10's_structure_with_the_mean_potentials_aligned": {"r²SCAN+rVV10": {"valence_band_top_eV": 0.0, "conduction_band_bottom_eV": 1.24}, "HSE06": {"valence_band_top_eV": -0.19, "conduction_band_bottom_eV": 1.43}}, "host_static_permittivity_in_r²SCAN_principal_values": [16.8, 17.2, 20.9], "r²SCAN+rVV10": {"moments_and_shares": "within VASP's atomic spheres", "nearest_atoms_of_the_replaced_atom_Å": {"Ge": [2.54, 2.55, 2.57]}, "by_charge": {"0": {"no_atom_moved_in_this_functional": true, "nearest_atoms_Å": {"Ge": [2.49, 2.52, 2.53, 3.11]}, "guest_off_its_site_Å": 0.11, "largest_move_of_a_host_atom_Å": 0.16, "the_cell's_moment_μB": 1, "moment_on_the_guest_μB": 0.17, "highest_filled_orbital": {"eV": -0.09, "percent_on_the_guest": 10}, "lowest_empty_orbital": {"eV": 0.18, "percent_on_the_guest": 20}}, "-1": {"no_atom_moved_in_this_functional": true, "nearest_atoms_Å": {"Ge": [2.51, 2.51, 2.52, 3.09, 3.11]}, "guest_off_its_site_Å": 0.15, "largest_move_of_a_host_atom_Å": 0.19, "the_cell's_moment_μB": 0, "highest_filled_orbital": {"eV": -0.07, "percent_on_the_guest": 12}, "lowest_empty_orbital": {"eV": 1.36, "percent_on_the_guest": 0}}}}, "HSE06": {"moments_and_shares": "Hirshfeld's and Voronoi's, in our DFT code", "nearest_atoms_of_the_replaced_atom_Å": {"Ge": [2.54, 2.55, 2.56]}, "by_charge": {"0": {"nearest_atoms_Å": {"Ge": [2.49, 2.53, 2.54]}, "guest_off_its_site_Å": 0.1, "largest_move_of_a_host_atom_Å": 0.16, "the_cell's_moment_μB": 1, "moment_on_the_guest_μB": 0.31, "highest_filled_orbital": {"eV": -0.08, "percent_on_the_guest": 11}, "lowest_empty_orbital": {"eV": 0.52, "percent_on_the_guest": 26}}, "-1": {"nearest_atoms_Å": {"Ge": [2.51, 2.51, 2.52, 3.09, 3.12]}, "guest_off_its_site_Å": 0.14, "largest_move_of_a_host_atom_Å": 0.19, "the_cell's_moment_μB": 0, "highest_filled_orbital": {"eV": -0.05, "percent_on_the_guest": 14}, "lowest_empty_orbital": {"eV": 1.76, "percent_on_the_guest": 1}}}}, "DD-RSH-CAM": {"moments_and_shares": "Hirshfeld's and Voronoi's, in our DFT code", "nearest_atoms_of_the_replaced_atom_Å": {"Ge": [2.54, 2.55, 2.57]}, "by_charge": {"0": {"nearest_atoms_Å": {"Ge": [2.5, 2.54, 2.54, 3.11]}, "guest_off_its_site_Å": 0.11, "largest_move_of_a_host_atom_Å": 0.15, "the_cell's_moment_μB": 1, "moment_on_the_guest_μB": 0.28, "highest_filled_orbital": {"eV": -0.07, "percent_on_the_guest": 12}, "lowest_empty_orbital": {"eV": 0.56, "percent_on_the_guest": 23}}, "-1": {"nearest_atoms_Å": {"Ge": [2.52, 2.52, 2.53, 3.08, 3.11, 3.14]}, "guest_off_its_site_Å": 0.14, "largest_move_of_a_host_atom_Å": 0.2, "the_cell's_moment_μB": 0, "highest_filled_orbital": {"eV": -0.05, "percent_on_the_guest": 14}, "lowest_empty_orbital": {"eV": 1.71, "percent_on_the_guest": 1}}}}}, "structure": {"host": {"relaxed_in": "r²SCAN+rVV10", "relaxed_by": "our DFT code", "cell": {"a": 5.773, "b": 5.773, "c": 11.269, "alpha": 101.96, "beta": 101.63, "gamma": 101.46}, "sites": [["Ge", "2i", 0.1141, 0.2519, 0.1172], ["Ge", "2i", 0.2436, 0.6238, 0.6297], ["Ge", "2i", 0.2426, 0.8629, 0.371], ["Ge", "2i", 0.3783, 0.2491, 0.8775], ["Se", "2i", 0.299, 0.2985, 0.3499], ["S", "2i", 0.1939, 0.2135, 0.657], ["S", "2i", 0.2077, 0.6946, 0.1495], ["S", "2i", 0.2966, 0.8087, 0.8512]], "starting_structure": "an ordered model of a disordered alloy, made by putting other elements into a structure from the Materials Project or the Crystallography Open Database and relaxing it with the learned potential PET-OMat"}, "defect_in_r²SCAN+rVV10": {"supercell_vectors_Å": [[2.353, -11.303, 0.0], [-11.546, -0.059, -0.001], [-3.515, 2.827, -10.665]], "the_16_nearest_atoms_from_the_guest_by_charge_Å": {"0": [["Ge", -0.45, 0.33, -2.43], ["Ge", 0.13, -2.49, 0.38], ["Ge", 2.46, 0.42, 0.4], ["Ge", -3.09, 0.27, 0.23], ["Ge", -0.9, 3.0, 0.23], ["Ge", -1.35, 1.02, 3.06], ["S", -0.52, 2.75, -2.14], ["S", -2.81, -0.14, -2.13], ["S", 2.95, -0.07, -1.98], ["S", 0.68, -2.9, -1.99], ["S", -2.23, -2.92, -0.01], ["S", 2.37, 2.81, -0.01], ["Se", 1.18, 1.4, 3.25], ["S", -1.2, -1.39, 3.32], ["Ge", 2.21, -1.73, 3.02], ["S", -3.27, 2.66, 0.01]], "-1": [["Ge", 0.17, -2.5, 0.16], ["Ge", -0.36, 0.26, -2.47], ["Ge", 2.49, 0.36, 0.15], ["Ge", -1.19, 0.91, 2.7], ["Ge", -3.1, 0.24, 0.06], ["Ge", -0.87, 3.01, 0.07], ["S", -0.45, 2.72, -2.3], ["Se", 1.27, 1.38, 3.07], ["S", -2.79, -0.14, -2.31], ["S", -1.11, -1.48, 3.15], ["S", -2.2, -2.94, -0.19], ["S", 2.44, 2.78, -0.2], ["S", 2.96, -0.07, -2.24], ["S", 0.66, -2.91, -2.23], ["Ge", 2.27, -1.77, 2.82], ["S", -3.25, 2.65, -0.19]]}}}, "notes": {"on all the methods": ["Charges from +3 to −1 were calculated, in a supercell of 64 atoms whose images lie 11.5 Å apart. There, at one mean-value k-point, away from Γ, VASP relaxed 76 defect structures with PBEsol, and then, with r²SCAN+rVV10, the best at each charge that the defect held. A relaxation stops, often at its first step in the second functional, once it is predicted to gain under 4 meV more in the first or 8 meV in the second (16 after its first step), and that gain is counted. One that runs out of steps may have up to 50 meV left. The size correction (after Kumagai and Oba) uses a static permittivity of 17 to 21 by axis. Of the structures in PBEsol, 32 began from random distortions, at charges of +2, +1, 0 and −1, and eleven of these came to no usable end. Where PBEsol left other forms near the best there, the lowest few were relaxed in r²SCAN+rVV10 too. Last, six in PBEsol began from the best structure of a nearby charge. That stage found no clearly lower state that is counted. Since the first supercell's size can decide between close structures, one more of them, at a charge of −1, was relaxed in r²SCAN+rVV10 in a larger one too. No clearly lower state came of that.", "Only the nearest neighbours are listed, so longer bonds may be left out.", "Every value leaves out spin–orbit coupling, which in r²SCAN+rVV10 hardly changes the host's gap.", "The host was relaxed with its symmetry kept. On a coarser k-mesh that both codes took, VASP's gap with the supercell's PAW files differs from our DFT code's in HSE06 by +0.005 eV (+0.3%), and in DD-RSH-CAM by +0.045 eV (+2.9%). The conduction-band bottom is set by our DFT code's gap, so depths below it from VASP's cells would change by as much against VASP's own.", "DD-RSH-CAM's share of exact exchange comes from the electronic permittivity in r²SCAN, and wasn't made self-consistent. Fitted to the screening in the random-phase approximation on r²SCAN's bands, its inverse range is 1.26 Å⁻¹.", "The search can still miss a lower structure. In 91 settled defects of a random sample, twelve further random starting structures at each charge that they held lowered the least energy at some Fermi level by over 0.1 eV in 11, in r²SCAN's first supercell. The median of those falls was 0.4 eV (17% of the gap), and the largest 1.9 eV. Counting unstable charges too, 27 of 424 states fell by over 0.1 eV. This record's values include no such further random structures.", "To scale any error here, 0.1 eV is 6.2% of this crystal's gap in HSE06. The tests and other runs of ours that the methods' notes cite mostly used earlier builds of the programs."], "on r²SCAN+rVV10": ["Aligned by the mean electrostatic potential, HSE06's valence-band top lies 0.19 eV below r²SCAN+rVV10's, and its conduction-band bottom 0.19 eV above r²SCAN+rVV10's, whose gap is 1.24 eV with the supercell's settings. Unless it is said below, a deep level stays put while those edges move, so its depth changes by that edge's shift.", "With r²SCAN+rVV10, VASP also relaxed the states that are stable or nearly so in a larger supercell, of 144 atoms whose images lie 15.3 Å apart, and corrected them likewise. That changed their energies by +0.01 eV at +2, +0.03 eV at +1, −0.03 eV at 0 and −0.01 eV at −1. In that cell they and the perfect crystal were last relaxed with four k-points in place of one, which by itself changed their energies by up to 0.04 eV, except that a state with a trapped or a widely spread carrier kept one, and takes that change from a state without it. The results include those changes, while the structures are the first cell's. Any other charge takes the change of the nearest one that was repeated. Counting from the valence-band top, the first cell alone gave (+1/0) at 0.02 eV; (0/−1) at 0.12 eV.", "No positive state was found to be stable in the gap (though the crossing (+1/0) lies only 0.05 eV inside the valence band). At a charge of 0 the hole has a wide orbital made of the band's own states, so that hole's energy is counted from the valence-band top, and moves with it from r²SCAN to HSE06.", "At a charge of −1, it has 3 Ge at 2.51 Å, where Se had 3 Ge at 2.55 Å. At a charge of 0, with one unpaired electron, it has 3 Ge at 2.49 to 2.53 Å, where Se had 3 Ge at 2.55 Å.", "At a charge of +1 it or the atoms near it can rearrange, but the best such structure that was found misses being stable by 0.05 eV where it comes nearest: it has 1 S at 2.41 Å and 3 Ge at 2.52 to 2.61 Å, where Se had 3 Ge at 2.55 Å, and lies 0.7 Å off the site, and one Ge atom has moved 0.9 Å off its site.", "These energies put the crystal 27 meV per atom above its competing phases of other formulas, which is within the functional's error, so it is taken as level with them, which narrows the chemical potentials' range or fixes them.", "With the Fermi level at the valence-band top, the formation energy is 1.79 eV at a charge of +3 and 1.48 eV at +2. By these runs those charges are never stable, and in a larger cell the defect may not keep them.", "With the Fermi level less than 0.24 eV below the conduction-band bottom its energy is below zero, so it would form until it had pushed the Fermi level back.", "The chemical potentials rest on energies at 0 K in r²SCAN+rVV10, by our DFT code, of the elements, the host and any competing phases, each relaxed within its symmetry and searched for lower magnetic states in small cells. Those phases were picked from lists of known and predicted crystals by earlier calculations and learned potentials' estimates, so one may have been missed. Unmeasured cells that seem to be only the host with a little of the guest weren't counted.", "The potentials depend on a compound of which our lists have no measured structure. If it isn't really so stable, the defect would usually cost less."], "on HSE06": ["Our DFT code then relaxed the perfect cell and five of the defect's structures in HSE06, on the same lattice but without dispersion forces. The perfect cell's atoms moved by up to 0.02 Å, which gained 0.02 eV, and the defect's structures were given the same moves beforehand. The valence-band top and the gap of 1.64 eV are HSE06's by our DFT code for the crystal's own cell, whose atoms were relaxed likewise, but on a k-mesh and with its symmetry kept. That widened the gap by 0.02 eV.", "At each structure's end our DFT code searched for a lower electronic state, with the net spin free. The atoms were held in that search, so it can miss a state that is lower only once they have moved. For the states that count it found none more than 0.03 eV lower.", "With r²SCAN+rVV10, VASP also relaxed the states that are stable or nearly so in a larger supercell, of 144 atoms whose images lie 15.3 Å apart, and corrected them likewise. That changed their energies by +0.01 eV at +2, +0.03 eV at +1, −0.03 eV at 0 and −0.01 eV at −1. In that cell they and the perfect crystal were last relaxed with four k-points in place of one, which by itself changed their energies by up to 0.04 eV, except that a state with a trapped or a widely spread carrier kept one, and takes that change from a state without it. HSE06 wasn't run in that cell, and its energies at those charges are given the same changes. Any other charge takes the change of the nearest one that was repeated.", "As the Fermi level rises through the gap, the defect's charge goes from 0 to −1. (0/−1) lies 0.30 eV above the valence-band top and 1.33 eV below the conduction-band bottom. No positive state was found to be stable in the gap (though the crossing (+1/0) lies only 0.07 eV inside the valence band).", "Counting from the valence-band top, the study from r²SCAN+rVV10's energies, in HSE06's gap of 1.62 eV on r²SCAN's structure, has (0/−1) at 0.14 eV.", "At a charge of −1, it has 3 Ge at 2.51 Å, where Se had 3 Ge at 2.54 Å. At a charge of 0, with one unpaired electron and 32% of the atoms' spin on one As, it has 3 Ge at 2.49 to 2.54 Å, where Se had 3 Ge at 2.54 Å.", "At a charge of +1 it can rearrange, but the best such structure that was found misses being stable by 0.07 eV where it comes nearest: it has 1 S at 2.37 Å and 3 Ge at 2.53 to 2.61 Å, where Se had 3 Ge at 2.54 Å, and lies 0.8 Å off the site, and one Ge atom has moved 0.9 Å off its site.", "The defect's own relaxation in HSE06 gained 0.03 eV at +3, 0.03 eV at +2, 0.02 eV at +1, 0.01 eV at 0 and 0.01 eV at −1.", "At a charge of 0 the defect can capture an electron from the conduction-band bottom, which frees 1.33 eV. The atoms then move, by 4.0 amu^½ Å in mass-weighted distance, and give 0.26 eV to phonons, so the emission peaks at 1.07 eV. Of that relaxation, 0.07 eV is the correction for the cell's size, mostly for the ions' polarisation beyond it. The motion and its forces are only those within the cell. By the forces that set off that motion, the phonons' mean energy is 20 meV, and so the Huang–Rhys factor is 13. That makes the band 0.17 eV wide at half its height in the cold, and 0.28 eV at 300 K. The two states' parabolas cross 1.1 eV up, which is the classical barrier to capture without light. Any error in HSE06's gap passes into these energies. Stiff modes rule the phonons' mean energy, so the Huang–Rhys factor is a lower bound. This hybrid's light, as it's calculated here, wasn't checked against measurement. This capture's relaxation rests on one k-point in the first supercell, and has no usable check on more. "], "on DD-RSH-CAM": ["Our DFT code then relaxed the perfect cell and five of the defect's structures in DD-RSH-CAM, on the same lattice but without dispersion forces. The perfect cell's atoms moved by up to 0.01 Å, which gained 0.01 eV, and the defect's structures were given the same moves beforehand. The valence-band top and the gap of 1.57 eV are DD-RSH-CAM's by our DFT code for the crystal's own cell, whose atoms were relaxed likewise, but on a k-mesh and with its symmetry kept. That widened the gap by 0.01 eV. DD-RSH-CAM's share of exact exchange falls from 100% at short range to 9% at long range, which is the inverse of the crystal's electronic permittivity, and is half way between at 0.4 Å.", "A carrier that is widely spread in r²SCAN isn't shown to be localised in the hybrid. In so small a cell such a hole's exchange with itself and the size correction tend to make its level too deep, and it may really be shallow.", "At each structure's end our DFT code searched for a lower electronic state, with the net spin free. The atoms were held in that search, so it can miss a state that is lower only once they have moved. For the states that count it found none more than 0.03 eV lower.", "With r²SCAN+rVV10, VASP also relaxed the states that are stable or nearly so in a larger supercell, of 144 atoms whose images lie 15.3 Å apart, and corrected them likewise. That changed their energies by +0.01 eV at +2, +0.03 eV at +1, −0.03 eV at 0 and −0.01 eV at −1. In that cell they and the perfect crystal were last relaxed with four k-points in place of one, which by itself changed their energies by up to 0.04 eV, except that a state with a trapped or a widely spread carrier kept one, and takes that change from a state without it. DD-RSH-CAM wasn't run in that cell, and its energies at those charges are given the same changes. Any other charge takes the change of the nearest one that was repeated.", "As the Fermi level rises through the gap, the defect's charge goes from 0 to −1. (0/−1) lies 0.33 eV above the valence-band top and 1.24 eV below the conduction-band bottom. No positive state was found to be stable in the gap (though the crossing (+2/0) lies only 0.03 eV inside the valence band).", "Counting from the valence-band top, the study from r²SCAN+rVV10's energies, in HSE06's gap of 1.6 eV, has (0/−1) at 0.14 eV. That puts (0/−1) 1.47 eV below HSE06's conduction-band bottom.", "At a charge of −1, it has 3 Ge at 2.52 Å, where Se had 3 Ge at 2.55 Å. At a charge of 0, with one unpaired electron, it has 3 Ge at 2.50 to 2.54 Å, where Se had 3 Ge at 2.55 Å.", "At a charge of +1 it can rearrange, but the best such structure that was found misses being stable by 0.08 eV where it comes nearest: it has 1 S at 2.38 Å and 3 Ge at 2.53 to 2.61 Å, where Se had 3 Ge at 2.55 Å, and lies 0.8 Å off the site, and one Ge atom has moved 0.9 Å off its site.", "The defect's own relaxation in DD-RSH-CAM gained 0.02 eV at +3, 0.03 eV at +2, 0.02 eV at +1, 0.01 eV at 0 and 0.01 eV at −1.", "The following capture's numbers are only for information, and aren't settled, since a carrier has a wide orbital, which so small a cell confines. At a charge of 0 the defect can capture an electron from the conduction-band bottom, which frees 1.24 eV. The atoms then move, by 3.9 amu^½ Å in mass-weighted distance, and give 0.24 eV to phonons, so the emission peaks at 1.00 eV. Of that relaxation, 0.07 eV is the correction for the cell's size, mostly for the ions' polarisation beyond it. The motion and its forces are only those within the cell. By the forces that set off that motion, the phonons' mean energy is 19 meV, and so the Huang–Rhys factor is 12. That makes the band 0.16 eV wide at half its height in the cold, and 0.27 eV at 300 K. The two states' parabolas cross 1.0 eV up, which is the classical barrier to capture without light. Any error in DD-RSH-CAM's gap passes into these energies."]}, "run_times": ["HSE06 single point, with a search for lower states, in our DFT code, 2 runs (64 atoms): 73 to 176 s each on 8 vCPUs (AMD EPYC).", "HSE06 relaxation, with a search for lower states, in our DFT code, 6 runs (64 atoms): 109 to 693 s each on 8 vCPUs (AMD EPYC, Intel Xeon).", "HSE06 band edges of the host in our DFT code, 2 runs (16 atoms): 18 to 26 s each on 16 vCPUs (AMD EPYC).", "HSE06 relaxation of the host's own cell in our DFT code (16 atoms): 64 s on 8 vCPUs (Intel Xeon).", "DD-RSH-CAM single point, with a search for lower states, in our DFT code, 2 runs (64 atoms): 225 to 337 s each on 8 vCPUs (AMD EPYC, Intel Xeon).", "DD-RSH-CAM relaxation, with a search for lower states, in our DFT code, 6 runs (64 atoms): 144 to 1,738 s each on 8 vCPUs (AMD EPYC, Intel Xeon).", "DD-RSH-CAM band edges of the host in our DFT code, 2 runs (16 atoms): 22 to 32 s each on 16 vCPUs (AMD EPYC).", "DD-RSH-CAM relaxation of the host's own cell in our DFT code (16 atoms): 215 s on 8 vCPUs (Intel Xeon).", "HSE06 single point of a reference in our DFT code, 2 runs (2 to 3 atoms): 17 to 28 s each on 8 vCPUs (AMD EPYC).", "r²SCAN+rVV10 single point, with a search for lower states, in our DFT code, 3 runs (64 atoms): 72 to 156 s each on 8 vCPUs (AMD EPYC, Intel Xeon).", "r²SCAN+rVV10 single point of a reference in our DFT code, 2 runs (2 to 3 atoms): 3 to 7 s each on 8 vCPUs (AMD EPYC, Intel Xeon)."]}